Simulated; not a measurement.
{"formula": "RbV3O8", "space_group": "P2_1/m", "property": "Bader charges", "method": {"name": "r²SCAN, with Bader's analysis of the density", "program": "our DFT code", "known_error": "In our tests on over 100 crystals, our DFT code's and VASP's mean charges of an element differed by 0.01 e in the median, and by about 0.3 e at most, in perchlorates, where our DFT code's match a calculation with all the electrons."}, "notes": ["Sites are numbered by element in the order of the structure's list, and are given only where an element's atoms differ by 0.05 e or more.", "A Bader charge is not an oxidation state: in a salt it's usually smaller, and in an alloy it also counts how the atoms share the space.", "Our own script averages the atoms' charges, and gives any maximum of the density on a bond between two like atoms of a non-metal or metalloid to those atoms.", "The remaining notes are on the crystal's structure and ground state.", "In our tests on thirteen oxides of pentavalent V, the gap in r²SCAN was from 13% narrower than the measured one to 30% wider, and more often wider."], "caution": "The crystal's structure or ground state is in some doubt; see the notes after the results.", "structure": {"cell": {"a": 5.01, "b": 8.426, "c": 7.934, "beta": 97.01}, "sites": [["Rb", "2e", 0.0571, 0.25, 0.4391], ["V", "2e", 0.0768, 0.25, 0.9296], ["V", "4f", 0.4386, 0.5548, 0.1814], ["O", "2e", 0.4189, 0.25, 0.749], ["O", "2e", 0.8871, 0.25, 0.0759], ["O", "4f", 0.1138, 0.6006, 0.2237], ["O", "4f", 0.3186, 0.088, 0.9949], ["O", "4f", 0.435, 0.5627, 0.6729]], "relaxed_in": "r²SCAN", "starting_structure": "a calculated one from the Materials Project"}, "values": {"mean_charges_e": {"Rb": 0.92, "V": 2.29, "O": -0.97}, "charges_of_unlike_sites_e": {"O1": -1.12, "O2": -0.79, "O3": -1.01, "O4": -1.12, "O5": -0.82}, "mean_basin_volumes_Å3": {"Rb": 26.8, "V": 6.8, "O": 14.9}}, "ground_state": {"method": "r²SCAN", "program": "our DFT code", "energy_above_hull_meV_per_atom": 0, "magnetic_order": "none"}, "notes_on_the_results": {"notes": ["The remaining notes are on the crystal's structure and ground state.", "Learned potentials relaxed some other structures of this formula and put them higher, and DFT didn't calculate them, so one may still be lower."]}, "run_times": {"this_property": ["Our DFT code, r²SCAN single point with Bader charges (24 atoms, 144 k-points): 18 s on 16 vCPUs (AMD EPYC)."]}}